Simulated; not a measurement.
{"material": "BiScO₃/KNbO₃ on SrZr₀.₂₅Sn₀.₇₅O₃(001)", "family": "junctions of perovskite oxides", "design": {"substrate": "SrZr0.25Sn0.75O3", "face": "001", "first": "BiScO3", "second": "KNbO3"}, "junction": "BiScO₃/KNbO₃ on SrZr₀.₂₅Sn₀.₇₅O₃(001)", "structure": "perovskite", "substrate": "SrZr₀.₂₅Sn₀.₇₅O₃", "face": "(001)", "method": {"program": "dft", "version": "0.2.0 for most permittivities and relaxations of superlattices", "settings": "PAW at 520 eV. Each layer is relaxed in r²SCAN as a strained bulk crystal. Its band edges are those of a dielectric-dependent hybrid, which is PBE0 with its share of exact exchange set once to the inverse of the layer's electronic permittivity in r²SCAN. r²SCAN adds the shifts from a finer k-mesh and from spin–orbit coupling. The potentials at the atoms of an r²SCAN superlattice line up the two layers, whose middles are held while the interfaces relax, and the barriers are the mean of its two interfaces'."}, "check_against_measurements": {"summary": "The barrier for holes was compared with five measured junctions (Schafranek et al., 2011; Treske et al., 2015; Baniecki et al., 2017; Kim et al., 2019; Hoffmann et al., 2026), which are too few for a verdict. Two of the five are photoemission values that their authors think 0.3 and 0.4 eV too small, and two more junctions were left out since laboratories disagree. Its mean error was 0.58 eV in a value, more than the measured values' mean size of 0.34 eV, and 0.43 eV in a change between two junctions, which beats predicting no change (0.73 eV) only through one of the five. Two barriers calculated as 1.1 eV were measured as 0.16 and 0.30 eV, and one calculated as −0.54 eV as 0.15 eV. HSE06, which hadn't been chosen beforehand, did better on the same five, with 0.37 eV in a value and 0.16 eV in a change. The barrier for electrons did worse than predicting no change, with a mean error of 1.2 eV on six junctions, whose values were derived from valence offsets and gaps, or from tunnelling fits that their authors call underestimates (Kim et al., 2017 and 2019; Cho et al., 2021). Alloys and the gaps are unchecked.", "properties": {"barrier for holes": {"bar": "missed, with too few cases, an error in a change of 0.43 eV, against a bar of 0.35 and 0.73 for predicting no change, and an error in a value of 0.58 eV, against a bar of 0.17", "least_change_taken_as_resolved": "0.75 eV"}}, "failed": {"barrier for electrons": "an error in a change of 0.83 eV, against a bar of 0.13 and 0.27 for predicting no change"}}, "warnings": "An alloy is one small ordered cell, the interfaces are undoped, and the atoms don't vibrate. Whether a layer could be grown, or would relax its strain, separate or take another structure, is untested. Each bulk layer keeps a centre of inversion, so a ferroelectric is calculated unpolarised. The superlattice's free planes can polarise. In five junctions with a titanate, barring their moves in the plane changed the r²SCAN line-up by up to 0.05 eV. Relaxed in the DFT code's r²SCAN, eleven alloys' lattice constants lay from 0.1% below to 0.8% above the interpolated ones, so an alloy's strains can be out by that much. Two B cations in equal amounts are in rock-salt order, whose gap may be far from a random alloy's. The layers share an AO plane at one interface and a BO₂ plane at the other, and the barriers are the mean of the two. Those planes leave no charge even where the cations' valences differ, so any electron gas is left out.", "definitions": "The barrier for electrons is the second layer's conduction edge less the first's, and that for holes is the first's valence edge less the second's. Of the four methods, the last is the result, and the only one that the check against measurements speaks of. The substrate only sets the lattice in the plane. Strain is positive under tension, against a lattice that in an alloy is interpolated linearly between calculated ones.", "barriers_from_the_first_layer_into_the_second_eV": {"r²SCAN": {"electrons": -1.571, "holes": 0.196}, "HSE06": {"electrons": -1.58, "holes": 0.445}, "dielectric-dependent hybrid": {"electrons": -1.523, "holes": 0.379}, "that hybrid with spin–orbit coupling": {"electrons": -1.033, "holes": 0.348}}, "calculated_alignment": "staggered (type II)", "layers": [{"material": "BiScO₃", "is_an_ordered_model_of_an_alloy": false, "strains_along_the_cell_vectors_in_the_plane_percent": [0.84, 0.84], "principal_strains_in_the_plane_percent": [0.84, 0.84], "strain_along_the_growth_percent": -0.89, "mean_bonds_A": {"Sc–O": 2.129}, "mean_B_O_B_angles_degrees": {"in the plane": 143.8, "across the plane": 141.8}, "electronic_permittivity_r2scan": 6.05, "share_of_exact_exchange": 0.165, "orbitals_of_the_edges_r2scan": {"valence": {"O 2p": 0.794, "Sc 4s": 0.006, "Sc 3d": 0.019, "Bi 6s": 0.153, "Bi 6p": 0.024}, "conduction": {"O 2s": 0.135, "O 2p": 0.123, "Sc 3s": 0.005, "Sc 4s": 0.015, "Sc 3d": 0.192, "Bi 6p": 0.528}}, "gap_eV": {"r²SCAN": 3.219, "HSE06": 3.848, "dielectric-dependent hybrid": 3.951, "that hybrid with spin–orbit coupling": 3.458}, "structure_before_relaxing_A": {"symbols": ["O", "O", "O", "O", "O", "O", "O", "O", "O", "O", "O", "O", "Sc", "Sc", "Sc", "Sc", "Bi", "Bi", "Bi", "Bi"], "cell": [[5.745, 0.0, 0.0], [0.0, 5.745, 0.0], [0.0, 0.0, 8.016542]], "positions": [[1.292625, 1.579875, -0.200408], [4.165125, 1.292625, 0.200408], [1.579875, 4.452375, -0.200408], [4.452375, 4.165125, 0.200408], [0.287258, 0.0, 2.004136], [2.585242, 2.8725, 2.004136], [1.292625, 1.579875, 4.208679], [4.165125, 1.292625, 3.807863], [1.579875, 4.452375, 4.208679], [4.452375, 4.165125, 3.807863], [-0.287258, 0.0, 6.012407], [3.159758, 2.8725, 6.012407], [0.0, 0.0, 0.0], [2.8725, 2.8725, 0.0], [0.0, 0.0, 4.008271], [2.8725, 2.8725, 4.008271], [2.8725, 0.0, 2.004136], [0.0, 2.8725, 2.004136], [2.8725, 0.0, 6.012407], [0.0, 2.8725, 6.012407]]}, "structure_after_relaxing_A": {"symbols": ["O", "O", "O", "O", "O", "O", "O", "O", "O", "O", "O", "O", "Sc", "Sc", "Sc", "Sc", "Bi", "Bi", "Bi", "Bi"], "cell": [[5.745, 0.0, 0.0], [0.0, 5.745, 0.0], [0.0, 0.0, 7.985323]], "positions": [[1.076198, 1.771484, 7.5402], [3.948698, 1.101016, 0.445123], [1.796302, 4.643984, 7.5402], [4.668802, 3.973516, 0.445123], [0.667574, 0.183002, 1.996331], [2.204926, 3.055502, 1.996331], [1.076198, 1.771484, 4.437784], [3.948698, 1.101016, 3.547539], [1.796302, 4.643984, 4.437784], [4.668802, 3.973516, 3.547539], [5.077426, -0.183002, 5.988992], [3.540074, 2.689498, 5.988992], [0.0, -0.0, 0.0], [2.8725, 2.8725, 0.0], [-0.0, -0.0, 3.992662], [2.8725, 2.8725, 3.992662], [2.91163, -0.198269, 1.996331], [-0.03913, 2.674231, 1.996331], [2.83337, 0.198269, 5.988992], [0.03913, 3.070769, 5.988992]]}}, {"material": "KNbO₃", "is_an_ordered_model_of_an_alloy": false, "strains_along_the_cell_vectors_in_the_plane_percent": [1.65, 1.65], "principal_strains_in_the_plane_percent": [1.65, 1.65], "strain_along_the_growth_percent": -0.6, "mean_bonds_A": {"Nb–O": 2.016}, "mean_B_O_B_angles_degrees": {"in the plane": 180.0, "across the plane": 180.0}, "electronic_permittivity_r2scan": 5.83, "share_of_exact_exchange": 0.172, "orbitals_of_the_edges_r2scan": {"valence": {"O 2p": 1.0}, "conduction": {"Nb 4d": 1.0}}, "gap_eV": {"r²SCAN": 1.844, "HSE06": 2.713, "dielectric-dependent hybrid": 2.808, "that hybrid with spin–orbit coupling": 2.772}, "structure_before_relaxing_A": {"symbols": ["O", "O", "O", "O", "O", "O", "O", "O", "O", "O", "O", "O", "Nb", "Nb", "Nb", "Nb", "K", "K", "K", "K"], "cell": [[5.745, 0.0, 0.0], [0.0, 5.745, 0.0], [0.0, 0.0, 7.914122]], "positions": [[1.292625, 1.579875, -0.197881], [4.165125, 1.292625, 0.197881], [1.579875, 4.452375, -0.197881], [4.452375, 4.165125, 0.197881], [0.287209, 0.0, 1.978531], [2.585291, 2.8725, 1.978531], [1.292625, 1.579875, 4.154942], [4.165125, 1.292625, 3.75918], [1.579875, 4.452375, 4.154942], [4.452375, 4.165125, 3.75918], [-0.287209, 0.0, 5.935592], [3.159709, 2.8725, 5.935592], [0.0, 0.0, 0.0], [2.8725, 2.8725, 0.0], [0.0, 0.0, 3.957061], [2.8725, 2.8725, 3.957061], [2.8725, 0.0, 1.978531], [0.0, 2.8725, 1.978531], [2.8725, 0.0, 5.935592], [0.0, 2.8725, 5.935592]]}, "structure_after_relaxing_A": {"symbols": ["O", "O", "O", "O", "O", "O", "O", "O", "O", "O", "O", "O", "Nb", "Nb", "Nb", "Nb", "K", "K", "K", "K"], "cell": [[5.745, 0.0, 0.0], [0.0, 5.745, 0.0], [0.0, 0.0, 7.944295]], "positions": [[1.436231, 1.436243, 7.944019], [4.308731, 1.436257, 0.000275], [1.436269, 4.308743, 7.944019], [4.308769, 4.308757, 0.000275], [0.000406, -5e-06, 1.986074], [2.872094, 2.872495, 1.986074], [1.436231, 1.436243, 3.972423], [4.308731, 1.436257, 3.971872], [1.436269, 4.308743, 3.972423], [4.308769, 4.308757, 3.971872], [5.744594, 5e-06, 5.958221], [2.872906, 2.872505, 5.958221], [0.0, 0.0, -0.0], [2.8725, 2.8725, -0.0], [0.0, 0.0, 3.972147], [2.8725, 2.8725, 3.972147], [2.872484, 0.0, 1.986074], [1.6e-05, 2.8725, 1.986074], [2.872516, -0.0, 5.958221], [-1.6e-05, 2.8725, 5.958221]]}}], "superlattice": {"thicknesses_A": {"BiScO₃": 22.0, "KNbO₃": 25.8}, "atoms_held": [1, 3, 6, 8, 11, 14, 17, 20, 23, 26, 29, 31, 34, 36, 39, 42, 45, 48, 51, 53, 56, 59, 63, 66, 70, 73, 76, 79, 82, 85, 89, 92, 95, 98, 102, 105, 108, 111, 115, 118], "structure_before_relaxing_A": {"symbols": ["O", "O", "O", "O", "O", "O", "O", "O", "O", "O", "O", "O", "O", "O", "O", "O", "O", "O", "O", "O", "O", "O", "O", "O", "O", "O", "O", "O", "O", "O", "O", "O", "O", "Sc", "Sc", "Sc", "Sc", "Sc", "Sc", "Sc", "Sc", "Sc", "Sc", "Sc", "Bi", "Bi", "Bi", "Bi", "Bi", "Bi", "Bi", "Bi", "Bi", "Bi", "Bi", "O", "O", "O", "O", "O", "O", "O", "O", "O", "O", "O", "O", "O", "O", "O", "O", "O", "O", "O", "O", "O", "O", "O", "O", "O", "O", "O", "O", "O", "O", "O", "O", "O", "O", "O", "O", "O", "O", "O", "Nb", "Nb", "Nb", "Nb", "Nb", "Nb", "Nb", "Nb", "Nb", "Nb", "Nb", "Nb", "Nb", "K", "K", "K", "K", "K", "K", "K", "K", "K", "K", "K", "K", "K"], "cell": [[5.745, 0.0, 0.0], [0.0, 5.745, 0.0], [0.0, 0.0, 47.778597]], "positions": [[1.076198, 1.771484, 47.333474], [1.076198, 1.771484, 7.5402], [1.076198, 1.771484, 15.525523], [3.948698, 1.101016, 8.430446], [3.948698, 1.101016, 16.415769], [1.796302, 4.643984, 47.333474], [1.796302, 4.643984, 7.5402], [1.796302, 4.643984, 15.525523], [4.668802, 3.973516, 8.430446], [4.668802, 3.973516, 16.415769], [0.667574, 0.183002, 1.996331], [0.667574, 0.183002, 9.981654], [0.667574, 0.183002, 17.966977], [2.204926, 3.055502, 1.996331], [2.204926, 3.055502, 9.981654], [2.204926, 3.055502, 17.966977], [1.076198, 1.771484, 4.437784], [1.076198, 1.771484, 12.423107], [1.076198, 1.771484, 20.40843], [3.948698, 1.101016, 3.547539], [3.948698, 1.101016, 11.532862], [3.948698, 1.101016, 19.518185], [1.796302, 4.643984, 4.437784], [1.796302, 4.643984, 12.423107], [1.796302, 4.643984, 20.40843], [4.668802, 3.973516, 3.547539], [4.668802, 3.973516, 11.532862], [4.668802, 3.973516, 19.518185], [5.077426, 5.561998, 5.988992], [5.077426, 5.561998, 13.974315], [3.540074, 2.689498, 5.988992], [3.540074, 2.689498, 13.974315], [3.540074, 2.689498, 21.959638], [0.0, 0.0, -0.0], [0.0, 0.0, 7.985323], [0.0, 0.0, 15.970646], [2.8725, 2.8725, 7.985323], [2.8725, 2.8725, 15.970646], [0.0, 0.0, 3.992662], [0.0, 0.0, 11.977985], [0.0, 0.0, 19.963308], [2.8725, 2.8725, 3.992662], [2.8725, 2.8725, 11.977985], [2.8725, 2.8725, 19.963308], [2.91163, 5.546731, 1.996331], [2.91163, 5.546731, 9.981654], [2.91163, 5.546731, 17.966977], [5.70587, 2.674231, 1.996331], [5.70587, 2.674231, 9.981654], [5.70587, 2.674231, 17.966977], [2.83337, 0.198269, 5.988992], [2.83337, 0.198269, 13.974315], [0.03913, 3.070769, 5.988992], [0.03913, 3.070769, 13.974315], [0.03913, 3.070769, 21.959638], [1.436231, 1.436243, 23.945436], [1.436231, 1.436243, 31.889731], [1.436231, 1.436243, 39.834026], [4.308731, 1.436257, 23.945987], [4.308731, 1.436257, 31.890282], [4.308731, 1.436257, 39.834577], [4.308731, 1.436257, 0.000275], [1.436269, 4.308743, 23.945436], [1.436269, 4.308743, 31.889731], [1.436269, 4.308743, 39.834026], [4.308769, 4.308757, 23.945987], [4.308769, 4.308757, 31.890282], [4.308769, 4.308757, 39.834577], [4.308769, 4.308757, 0.000275], [0.000406, 5.744995, 25.931786], [0.000406, 5.744995, 33.876081], [0.000406, 5.744995, 41.820376], [2.872094, 2.872495, 25.931786], [2.872094, 2.872495, 33.876081], [2.872094, 2.872495, 41.820376], [1.436231, 1.436243, 27.918135], [1.436231, 1.436243, 35.86243], [1.436231, 1.436243, 43.806725], [4.308731, 1.436257, 27.917584], [4.308731, 1.436257, 35.861879], [4.308731, 1.436257, 43.806174], [1.436269, 4.308743, 27.918135], [1.436269, 4.308743, 35.86243], [1.436269, 4.308743, 43.806725], [4.308769, 4.308757, 27.917584], [4.308769, 4.308757, 35.861879], [4.308769, 4.308757, 43.806174], [5.744594, 5e-06, 21.959638], [5.744594, 5e-06, 29.903933], [5.744594, 5e-06, 37.848228], [5.744594, 5e-06, 45.792523], [2.872906, 2.872505, 29.903933], [2.872906, 2.872505, 37.848228], [2.872906, 2.872505, 45.792523], [0.0, 0.0, 23.945712], [0.0, 0.0, 31.890007], [0.0, 0.0, 39.834302], [2.8725, 2.8725, 23.945712], [2.8725, 2.8725, 31.890007], [2.8725, 2.8725, 39.834302], [2.8725, 2.8725, 0.0], [0.0, 0.0, 27.917859], [0.0, 0.0, 35.862154], [0.0, 0.0, 43.806449], [2.8725, 2.8725, 27.917859], [2.8725, 2.8725, 35.862154], [2.8725, 2.8725, 43.806449], [2.872484, 0.0, 25.931786], [2.872484, 0.0, 33.876081], [2.872484, 0.0, 41.820376], [1.6e-05, 2.8725, 25.931786], [1.6e-05, 2.8725, 33.876081], [1.6e-05, 2.8725, 41.820376], [2.872516, 0.0, 21.959638], [2.872516, 0.0, 29.903933], [2.872516, 0.0, 37.848228], [2.872516, 0.0, 45.792523], [5.744984, 2.8725, 29.903933], [5.744984, 2.8725, 37.848228], [5.744984, 2.8725, 45.792523]]}, "structure_after_relaxing_A": {"symbols": ["O", "O", "O", "O", "O", "O", "O", "O", "O", "O", "O", "O", "O", "O", "O", "O", "O", "O", "O", "O", "O", "O", "O", "O", "O", "O", "O", "O", "O", "O", "O", "O", "O", "Sc", "Sc", "Sc", "Sc", "Sc", "Sc", "Sc", "Sc", "Sc", "Sc", "Sc", "Bi", "Bi", "Bi", "Bi", "Bi", "Bi", "Bi", "Bi", "Bi", "Bi", "Bi", "O", "O", "O", "O", "O", "O", "O", "O", "O", "O", "O", "O", "O", "O", "O", "O", "O", "O", "O", "O", "O", "O", "O", "O", "O", "O", "O", "O", "O", "O", "O", "O", "O", "O", "O", "O", "O", "O", "O", "Nb", "Nb", "Nb", "Nb", "Nb", "Nb", "Nb", "Nb", "Nb", "Nb", "Nb", "Nb", "Nb", "K", "K", "K", "K", "K", "K", "K", "K", "K", "K", "K", "K", "K"], "cell": [[5.745, 0.0, 0.0], [0.0, 5.745, 0.0], [0.0, 0.0, 47.778597]], "positions": [[1.384971, 1.632401, 47.689432], [1.076198, 1.771484, 7.5402], [1.029685, 1.808878, 15.547453], [3.948698, 1.101016, 8.430446], [3.902479, 1.097053, 16.35995], [1.771634, 4.519315, 47.74081], [1.796302, 4.643984, 7.5402], [1.75679, 4.656574, 15.536732], [4.668802, 3.973516, 8.430446], [4.519953, 4.111416, 16.469523], [0.567136, 0.103727, 2.032278], [0.667574, 0.183002, 9.981654], [0.625202, 0.275403, 17.93432], [2.485986, 3.12026, 2.025305], [2.204926, 3.055502, 9.981654], [2.303062, 2.959488, 17.953446], [1.172868, 1.747737, 4.488694], [1.076198, 1.771484, 12.423107], [1.004486, 1.794433, 20.111923], [4.187161, 1.298418, 3.468954], [3.948698, 1.101016, 11.532862], [4.004354, 1.068755, 19.470197], [1.877815, 4.692104, 4.36311], [1.796302, 4.643984, 12.423107], [1.567185, 4.410481, 20.28637], [4.690784, 3.992545, 3.646564], [4.668802, 3.973516, 11.532862], [4.658173, 3.915568, 19.861153], [5.080494, 5.572395, 6.003738], [5.077426, 5.561998, 13.974315], [3.563441, 2.680292, 6.023638], [3.540074, 2.689498, 13.974315], [2.791458, 2.755908, 22.050875], [0.017438, -0.060264, 0.011355], [0.0, 0.0, 7.985323], [-0.028662, -0.009333, 15.94968], [2.8725, 2.8725, 7.985323], [2.900394, 2.903813, 15.965515], [-0.008256, 0.016789, 4.004632], [0.0, 0.0, 11.977985], [0.004657, -0.00993, 19.963554], [2.903173, 2.861256, 4.038353], [2.8725, 2.8725, 11.977985], [2.942136, 2.798077, 19.94321], [2.710069, 5.351151, 1.93125], [2.91163, 5.546731, 9.981654], [2.976706, 5.558279, 17.863112], [5.453876, 2.621498, 2.040683], [5.70587, 2.674231, 9.981654], [5.89815, 2.540161, 18.083127], [2.815641, 0.196296, 6.014191], [2.83337, 0.198269, 13.974315], [0.031199, 3.063941, 5.968712], [0.03913, 3.070769, 13.974315], [0.391204, 3.252274, 21.695176], [1.390826, 1.397004, 23.986622], [1.436231, 1.436243, 31.889731], [1.464823, 1.474663, 39.82079], [4.304136, 1.419523, 24.027391], [4.308731, 1.436257, 31.890282], [4.285317, 1.475652, 39.834403], [4.188574, 1.418943, 0.375615], [1.430088, 4.254232, 23.914706], [1.436269, 4.308743, 31.889731], [1.423321, 4.337847, 39.826957], [4.266422, 4.278238, 24.016888], [4.308769, 4.308757, 31.890282], [4.329992, 4.338415, 39.841599], [4.479807, 4.108169, 0.424925], [0.002896, 5.67306, 25.965782], [0.000406, 5.744995, 33.876081], [0.028661, 5.80378, 41.795667], [2.829401, 2.826367, 25.968757], [2.872094, 2.872495, 33.876081], [2.853941, 2.912938, 41.814424], [1.401319, 1.403107, 27.945258], [1.436231, 1.436243, 35.86243], [1.480386, 1.484881, 43.833319], [4.321981, 1.402664, 27.927069], [4.308731, 1.436257, 35.861879], [4.292024, 1.47907, 43.756857], [1.451117, 4.277194, 27.952394], [1.436269, 4.308743, 35.86243], [1.432156, 4.335973, 43.824566], [4.274397, 4.274348, 27.939023], [4.308769, 4.308757, 35.861879], [4.332986, 4.332294, 43.741456], [5.628253, -0.129847, 22.060424], [5.735255, -0.027084, 29.914981], [5.744594, 5e-06, 37.848228], [5.654838, 0.020359, 45.726672], [2.87071, 2.839738, 29.917625], [2.872906, 2.872505, 37.848228], [3.020034, 2.91292, 45.812503], [-0.014335, 0.189445, 23.988365], [0.0, 0.0, 31.890007], [0.005299, -0.174948, 39.854975], [2.909744, 3.022997, 23.990742], [2.8725, 2.8725, 31.890007], [2.873992, 2.703797, 39.803862], [2.804998, 2.812583, -0.072549], [-0.009432, 0.175447, 27.933881], [0.0, 0.0, 35.862154], [0.001992, -0.174938, 43.836631], [2.861649, 3.049057, 27.938664], [2.8725, 2.8725, 35.862154], [2.890695, 2.716732, 43.733082], [2.853785, 0.079883, 25.973164], [2.872484, 0.0, 33.876081], [2.874901, -0.082568, 41.801469], [0.00604, 2.965021, 25.965069], [1.6e-05, 2.8725, 33.876081], [0.011844, 2.785232, 41.804244], [2.915477, 0.08035, 22.016598], [2.868204, 0.043534, 29.934681], [2.872516, 0.0, 37.848228], [2.888054, -0.023865, 45.721176], [5.739392, 2.915061, 29.934606], [5.744984, 2.8725, 37.848228], [5.735809, 2.820974, 45.756682]]}}, "run_times": ["r²SCAN relaxation of a strained layer in the DFT code, 4 runs (20 atoms): 19 to 72 s each on 16 vCPUs (AMD EPYC, Intel Xeon).", "r²SCAN bands and permittivity of a strained layer in the DFT code, 2 runs (20 atoms): 46 to 80 s each on 16 vCPUs (AMD EPYC, Intel Xeon).", "r²SCAN, HSE06, dielectric-dependent hybrid and spin–orbit levels of a strained layer in the DFT code, 2 runs (20 atoms): 90 to 185 s each on 16 vCPUs (AMD EPYC, Intel Xeon).", "r²SCAN relaxation of the superlattice (120 atoms): 422 s on 16 vCPUs (Intel Xeon)."]}